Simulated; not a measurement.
{"formula": "Ce2CrRhP2O2", "space_group": "P-4m2", "property": "magnetic ground state among collinear orders", "method": {"name": "r²SCAN", "program": "dft", "known_error": "On compounds of Ce, Yb and the actinides in our tests, it told rightly whether a magnet has a net moment or is an antiferromagnet in 29 of 41, and gave moments to 30 of 43 that have no magnetic order. Its competing phases and elements may have used any of our builds. Put on one zero, their energies agreed within 0.13 meV per atom in nine of ten, but about one magnetic run in fifty ended in another state."}, "notes": ["The moments are spins alone, and a site's is that within a sphere whose radius is about 0.4 of its atom's shortest bond.", "Moments that are too large can reverse the polarisation's sign, as they do in iron.", "r²SCAN leaves the 4f electron of trivalent Ce at the Fermi level, which can make an insulator a metal. A partly filled 4f shell has several states in r²SCAN, and a calculation can end in one that is up to 0.1 eV per atom above the lowest.", "In our tests r²SCAN made most magnetic metals' net moments too large, a few by over half. A weak moment can be several times too large, and even a large one may not be real.", "The moment on Ce is the spin alone, without the orbital moment, which opposes the spin and is usually larger."], "caution": "Some of these results are doubtful; see the notes after them.", "structure": {"cell": {"a": 3.948, "c": 8.366}, "sites": [["Ce", "2g", 0, 0.5, 0.3517], ["Cr", "1a", 0, 0, 0], ["Rh", "1b", 0.5, 0.5, 0], ["P", "2g", 0, 0.5, 0.8457], ["O", "1c", 0.5, 0.5, 0.5], ["O", "1d", 0, 0, 0.5]], "relaxed_in": "r²SCAN", "starting_structure": "a calculated one from the Open Quantum Materials Database"}, "values": {"magnetic_order": "ferrimagnetic", "kind_of_order_is_decided_in_this_method": false, "net_moment_μB_per_formula_unit": 1.9, "magnetisation_T": 0.17, "site_moments_μB": {"Ce": [0.56, -0.74], "Cr": 2.39, "Rh": -0.23, "P": -0.12}, "spin_polarisation_at_fermi_level_percent": -46, "list_of_orders": [{"order": "parallel spins", "energy_meV_per_magnetic_atom": 0}, {"order": "the ground state's order (spins opposed in none of the Cr–Cr pairs at 3.94 Å, all of the Ce–Ce pairs at 3.74 Å, all at 6.51 Å and half of the Ce–Cr pairs at 5.78 Å)", "energy_meV_per_magnetic_atom": 1.4}, {"order": "spins opposed in none of the Cr–Cr pairs at 3.94 Å, all of the Ce–Ce pairs at 3.74 Å, none at 6.51 Å and all of the Ce–Cr pairs at 5.78 Å", "energy_meV_per_magnetic_atom": 4.2}, {"order": "spins opposed in all of the Cr–Cr pairs at 3.94 Å, half of the Ce–Ce pairs at 3.74 Å, half at 6.51 Å and half of the Ce–Cr pairs at 5.78 Å", "energy_meV_per_magnetic_atom": 79}]}, "ground_state": {"method": "r²SCAN", "program": "dft", "energy_above_hull_meV_per_atom": 0}, "notes_on_the_results": {"notes": ["By their coarse meshes of k-points, the list's energies can be several meV off.", "The polarisation is averaged over about 0.1 eV, and is negative since it favours the minority spin.", "The magnetic order is undecided, since the lowest states are too close to rank with confidence. One of them has a net moment of 3.5 μB per formula unit, and the values are for another. Ce spins are opposed in all of the Ce–Ce pairs at 3.74 Å and in none at 3.95 Å.", "This is the lowest state found from nine collinear starts. The list's distances and energies, per Ce or Cr atom, are from rougher runs with fewer k-points, on the structure relaxed from parallel spins. With the two compared states relaxed and with the full k-points, this state lies 0.7 meV per Ce or Cr atom below parallel spins. The list leaves out further states, from +61 up.", "In its magnetic order, a distortion shifts atoms by up to 0.02 Å, which is averaged out in the structure that is given."]}}